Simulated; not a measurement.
{"formula": "Np2Cl8F", "space_group": "P-1", "property": "magnetic ground state among collinear orders", "method": {"name": "r²SCAN+rVV10", "program": "dft", "known_error": "On compounds of Ce, Yb and the actinides in our tests, it told rightly whether a magnet has a net moment or is an antiferromagnet in 29 of 41, and gave moments to 30 of 43 that have no magnetic order."}, "notes": ["The moments are spins alone, and a site's is that within a sphere whose radius is about 0.4 of its atom's shortest bond.", "A label such as Cl3 counts that element's sites, in the structure's order.", "The values with spin–orbit coupling rest on a further run, with no atom moved and the spins started along c. All the others leave it out. A small change in an actinide's spin doesn't show that the coupling matters little.", "A partly filled 5f shell has several states in r²SCAN, and a calculation can end in one that is up to 0.1 eV per atom above the lowest, with another gap and another ranking of the magnetic orders. An order of the 5f electrons can distort a crystal far more here than it really does: in our tests it strained a cubic one by 3.5%.", "The moments on neptunium are the spins alone, without the orbital moment, which opposes the spin and is usually as large or larger. The real moments on neptunium, and their order, may be quite different, or they may vanish.", "r²SCAN puts the filled 5f levels of neptunium too high and the empty ones too low, so the real gap may be much wider than r²SCAN's, as it was by 1.5 to 2 eV in our tests of three dioxides."], "caution": "Some of these results are doubtful; see the notes after them.", "values": {"magnetic_order": "ferromagnetic", "kind_of_order_is_decided_in_this_method": false, "net_moment_μB_per_formula_unit": 5.0, "magnetisation_T": 0.19, "site_moments_μB": {"Np": 2.38, "Cl3": -0.1, "Cl4": -0.09}, "with_spin_orbit": {"sizes_of_spin_moments_μB": {"Np": 2.21}, "net_spin_moment_μB_per_formula_unit": 4.71}, "without_it_on_the_same_k_points": {"sizes_of_spin_moments_μB": {"Np": 2.38}, "net_spin_moment_μB_per_formula_unit": 5.0}, "list_of_orders": [{"order": "parallel spins", "energy_meV_per_magnetic_atom": 0}, {"order": "spins opposed in none of the Np–Np pairs at 4.31 Å, none at 4.40 Å, none at 4.54 Å and all at 6.96 Å", "energy_meV_per_magnetic_atom": 0.7}, {"order": "spins opposed in all of the Np–Np pairs at 4.31 Å, none at 4.40 Å, none at 4.54 Å and all at 6.96 Å", "energy_meV_per_magnetic_atom": 3.1}, {"order": "spins opposed in none of the Np–Np pairs at 4.31 Å, all at 4.40 Å, none at 4.54 Å and all at 6.96 Å", "energy_meV_per_magnetic_atom": 4.4}, {"order": "spins opposed in none of the Np–Np pairs at 4.31 Å, none at 4.40 Å, all at 4.54 Å and none at 6.96 Å", "energy_meV_per_magnetic_atom": 7.5}]}, "structure": {"cell": {"a": 6.961, "b": 7.008, "c": 7.331, "alpha": 70.67, "beta": 87.89, "gamma": 68.7}, "sites": [["Np", "2i", 0.0102, 0.1829, 0.2009], ["Cl", "2i", 0.0821, 0.1576, 0.5707], ["Cl", "2i", 0.1111, 0.524, 0.1733], ["Cl", "2i", 0.3568, 0.6149, 0.7702], ["Cl", "2i", 0.3849, 0.9672, 0.223], ["F", "1a", 0, 0, 0]], "relaxed_in": "r²SCAN+rVV10", "starting_structure": "a calculated one from the Alexandria database"}, "ground_state": {"method": "r²SCAN+rVV10", "program": "dft", "energy_above_hull_meV_per_atom": 61}, "notes_on_the_results": {"notes": ["By their coarse meshes of k-points, the list's energies can be several meV off.", "The crystal's relaxation began in space group C2/m with 11 atoms in the primitive cell, and didn't keep that symmetry.", "The magnetic order is undecided, since the lowest states are too close to rank with confidence. One of them has opposed spins and no net moment, and the values are for another. The pairs that F bridges at over 140° are Np–F–Np at 4.54 Å (180°).", "This is the lowest state found from 34 collinear starts. The list's distances and energies, per Np, are from rougher runs with fewer k-points, on one structure close to the final one. The list leaves out further states, from +6.9 up.", "The states in the list of orders may have different fillings of the f orbitals, and much of their differences in energy may not be a coupling of the spins.", "Parallel spins gain 53 meV per Np by a distortion that changes the crystal's symmetry, to which an opposed order led. Much of that gain may come from another filling of the f orbitals, and not from the atoms' moves."]}}